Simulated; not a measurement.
{"formula": "Ti3CrCo2", "space_group": "P4/mmm", "property": "magnetocrystalline anisotropy and orbital moments", "method": {"name": "r²SCAN with spin–orbit coupling, in the projected form, by second variation, summed by tetrahedra", "program": "dft", "known_error": "On 20 ferromagnetic metals in our tests, given their measured structures and orders, it had the measured easy direction for 16 and the anisotropy constant within a factor of two for 10, but another order can reverse its sign. r²SCAN has no unique form for spins that can tilt. On 60 random magnets with small cells, in the DFT code but with smearing, older PAW data and coarser k-meshes, the spin–orbit part in its multicollinear form, which we trust less, differed from the projected form's by a median of 21%, and had the other sign for 6. In the projected form, second variation came within 10% of self-consistent runs for 56 of the 58 of those that had both."}, "notes": ["In the calculated order, spins are parallel out to 2.99 Å, and opposed in all of the Co–Cr pairs at 3.10 Å and in none of the Co–Co pairs at 4.18 Å. The real crystal's pattern can be another.", "The anisotropy is for 0 K, and includes the dipolar energy. We haven't tested the orbital moments against measurements.", "An element's sites are numbered as they come in the structure.", "The remaining notes are on the crystal's structure and ground state.", "r²SCAN puts the magnetic metals Cr, Fe and Co too low in energy beside many of their compounds, so one that has been made can seem unstable, most of all where that element is among its competing phases.", "r²SCAN can give a metal moments that are too large, or that the real one lacks, and can choose the wrong order."], "values": {"anisotropy_constant_MJ_per_m3": -0.084, "anisotropy_energy_meV_per_magnetic_atom": -0.014, "easy_plane_at_right_angles_to": "c", "direction_is_clear_of_the_k_point_error": true, "orbital_moments_μB": {"spins along c": {"Ti1": -0.013, "Ti2": 0.006, "Cr": -0.011, "Co": 0.039}, "spins along a": {"Ti1": -0.011, "Ti2": 0.004, "Cr": -0.008, "Co": 0.039}}}, "structure": {"cell": {"a": 2.993, "c": 9.13}, "sites": [["Ti", "1a", 0, 0, 0], ["Ti", "2g", 0, 0, 0.3287], ["Cr", "1d", 0.5, 0.5, 0.5], ["Co", "2h", 0.5, 0.5, 0.1601]], "relaxed_in": "r²SCAN", "starting_structure": "a calculated one from the Alexandria database"}, "ground_state": {"method": "r²SCAN", "program": "dft", "energy_above_hull_meV_per_atom": 27, "magnetic_order": "ferrimagnetic"}, "notes_on_the_results": {"notes": ["Spin–orbit coupling is added to the collinear state by second variation. In r²SCAN the spin moments within atomic spheres are Ti1 −0.32, Ti2 0.18, Cr −1.92, Co 1.29 μB. The magnetic atoms are taken to be those of Cr and Co.", "The spins lie in the plane at right angles to c. Along c they cost 0.0144 meV per magnetic atom more, so K = −0.084 MJ/m³, to within about 0.004 from the k-points and how they are summed.", "In meV per magnetic atom, the energy along a less that along c is made of +0.0095 from spin–orbit coupling in second variation with smearing, +0.0004 from removing the smearing and −0.0243 from the dipolar fields between the atoms (without a sample's shape). Half the change in each element's spin–orbit energy is Ti +0.0007, Cr +0.0058, Co +0.0029. That splits what two elements cause together equally between them, and would add up to the first part if second order were exact.", "Orbital moments are means over a site's atoms, projected on orthogonalised (Löwdin) atomic orbitals, in second variation, and positive where parallel to the atom's spin.", "The dipolar part is summed over the spin density of the run without spin–orbit coupling. It leaves out each atom's field on itself, taking an atom to be all the points that lie nearest to it. With touching spheres as the atoms, it would be −0.0234 meV per magnetic atom, in place of −0.0243.", "In its projected form, r²SCAN sees the spin density only along the direction that is being tested, so a tilt of the spins away from that direction has no exchange field.", "The finest k-mesh has 3,888 points. The directions' energies are summed on it by tetrahedra, which have no smearing but converge more slowly with the k-mesh. The density, the spin and orbital moments and the elements' shares have a Gaussian smearing of 0.1 eV. The PAW data and the cutoff, of 561 eV, are the defaults of the DFT code."]}, "run_times": {"this_property": ["r²SCAN single point (6 atoms, 486 k-points, spin-polarised): 25 s on 4 vCPUs (Intel Xeon).", "NumPy and SciPy, dipolar sum over the spin density: 5 s on 4 vCPUs (Intel Xeon).", "r²SCAN single point with force-theorem magnetic anisotropy, continued from the converged state (6 atoms, 486 k-points, 3,888-point k-mesh for the non-self-consistent bands, spin-polarised): 3.4 min on 4 vCPUs (Intel Xeon).", "Together these used 15 vCPU-minutes."]}}